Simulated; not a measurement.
{"formula": "C22H24Cl2N2O4", "space_group": "P-1", "property": "refractive index and optical absorption", "method": {"name": "r²SCAN+rVV10 by independent particles, moved to HSE06's gap, without excitons, local fields, phonons or spin–orbit coupling", "program": "dft", "known_error": "In our tests on three crystals of molecules or rare-gas atoms the refractive index was 6 to 9% too high, partly because their relaxed cells are denser than the measured ones."}, "notes": ["Local fields, which are strong in a molecule or a molecular ion, would lower the index most along its bonds, and can halve the birefringence, though they hardly changed a carbonate's.", "The onsets rest on HSE06's gap, which is too narrow in such crystals, and leave out excitons, which lower a real edge and so take back much of that error, or reverse it. In our two tests, that gap lay 0.3 and 0.4 eV above the measured edge of absorption.", "Coordinates of k are in the reciprocal axes of the conventional cell."], "caution": "The crystal's structure or ground state is in some doubt; see the notes after the results.", "values": {"refractive_index_at_long_wavelengths": 1.78, "electronic_permittivity": 3.16, "refractive_index_at_589_nm": 1.85, "refractive_index_at_589_nm_by_polarisation": {"at 39° from c": 1.66, "at 45° from a": 1.76, "at 43° from b": 2.09}, "birefringence_at_long_wavelengths": 0.333, "birefringence_at_589_nm": 0.433, "abbe_number": null, "onset_of_direct_absorption_at_1_per_μm_eV": 3.37, "onset_above_band_gap_eV": 0.74, "onset_of_direct_absorption_at_10_per_μm_eV": 3.48, "direct_absorption_at_589_nm_per_μm": 0, "efficiency_of_an_ideal_solar_cell_0.5_μm_thick_by_direct_absorption_percent": 1.9}, "structure": {"cell": {"a": 8.481, "b": 8.586, "c": 9.429, "alpha": 119.41, "beta": 116.13, "gamma": 88.46}, "sites": [["C", "2i", 0.0018, 0.0821, 0.1748], ["C", "2i", 0.1104, 0.6459, 0.2733], ["C", "2i", 0.1173, 0.0919, 0.9739], ["C", "2i", 0.1261, 0.1744, 0.1649], ["C", "2i", 0.2752, 0.684, 0.2647], ["C", "2i", 0.3231, 0.833, 0.2601], ["C", "2i", 0.3655, 0.5639, 0.7584], ["C", "2i", 0.4232, 0.2767, 0.7688], ["C", "2i", 0.4743, 0.8543, 0.2415], ["C", "2i", 0.47, 0.4222, 0.7578], ["C", "2i", 0.4789, -0.0117, 0.771], ["H", "2i", 0.0409, 0.7565, 0.2851], ["H", "2i", 0.0176, 0.5162, 0.1466], ["H", "2i", 0.1447, 0.6295, 0.3903], ["H", "2i", 0.2406, 0.9323, 0.2696], ["H", "2i", 0.2889, 0.5337, 0.6157], ["H", "2i", 0.27, 0.5615, 0.806], ["H", "2i", 0.3397, 0.4493, 0.258], ["H", "2i", 0.3063, 0.2644, 0.785], ["H", "2i", 0.3404, 0.9665, 0.7445], ["H", "2i", 0.431, 0.9823, 0.0881], ["H", "2i", 0.4577, 0.7001, 0.848], ["H", "2i", 0.5013, 0.8625, 0.6761], ["O", "2i", 0.2155, 0.1851, 0.963], ["O", "2i", 0.2467, 0.3182, 0.2997], ["N", "2i", 0.3815, 0.5635, 0.2579], ["Cl", "2i", 0.0119, 0.1715, 0.3898]], "relaxed_in": "r²SCAN+rVV10", "starting_structure": "a measured one from the Crystallography Open Database"}, "ground_state": {"method": "r²SCAN+rVV10", "program": "dft", "energy_above_hull_meV_per_atom": 215, "magnetic_order": "none"}, "notes_on_the_results": {"notes": ["Every transition is moved up by 0.79 eV, which makes the least direct gap 2.63 eV, as in HSE06. That is also its band gap.", "The transition across r²SCAN+rVV10's least direct gap, at the zone-boundary point k = (0, 0, 0.5), is forbidden or nearly so: its Kane energy 2|p|²/m is under 0.01 eV. The first transition at that point whose mean Kane energy is 1 eV or more lies 0.90 eV higher.", "Direct absorption that is under 1 per μm, but can still matter in a thick piece, begins at the least direct gap of 2.63 eV.", "Some polarisation reaches 1 per μm at 3.13 eV, and each has done so by 3.48 eV. But they don't all reach it at once until 4.06 eV.", "Up to 10 eV, the mean ε₂, smoothed by 0.1 eV, has 5 peaks, of which the lowest in energy and the most prominent are 4.9 at 3.5 eV, 2.7 at 5.5 eV, 6.3 at 6.1 eV and 1.7 at 8.7 eV.", "The mean index rises by 0.0711 from 656 to 486 nm, for an Abbe number of 11.9, which doesn't count, since the crystal absorbs at or near those wavelengths.", "Sunlight (AM1.5G) offers 4.7 mA/cm² above the band gap of 2.63 eV, of which a film 500 nm thick on a mirror, with no reflection at its front, absorbs 0.9. With only the radiative loss of a perfect absorber with that gap, a film's efficiency would be 1.9%.", "The remaining notes are on the crystal's structure and ground state.", "The crystal's relaxation moved far from the starting structure.", "Its volume ends 9% smaller than in the measured structure from which it began. The calculation leaves out thermal and zero-point expansion.", "In our tests on crystals of molecules, so narrow a gap in r²SCAN+rVV10 was typically 25 to 40% narrower than HSE06's, which may itself be too narrow."]}, "run_times": {"this_property": ["HSE06 single point with band energies (54 atoms, 3×3×3 k-mesh, bands at 7 k-points): 31 s on 32 vCPUs (AMD EPYC).", "r²SCAN+rVV10 single point with independent-particle optics, 2 runs (54 atoms, 36 k-points): 31 s (1 k-point for the optics, 70 empty bands) and 5.2 min (128 empty bands, k·p interpolation between the k-points) on 16 vCPUs.", "Together these used 1.8 vCPU-hours."]}}